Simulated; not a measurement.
{"film": "amorphous HfAl₂O₅", "guest": "Rh", "method": "Plane-wave PAW DFT in our DFT code, at Γ, in fixed periodic cells with one added atom of the guest. Many starts were proposed by a learned potential, and r²SCAN found every structure here, with a cutoff of 330 eV, coarse grids and a held total spin. Energies are single points at those structures, with a free spin and the program's search for lower electronic states, in r²SCAN, r²SCAN+rVV10 and PBEsol at 570 eV, and in HSE06 and DD-PBE0 at 510 eV. (The cutoffs are smooth, and the program's warnings quote their upper ends, 10% higher.) Another method may prefer another site, spin or path than r²SCAN's. DD-PBE0 is PBE0 with 1/ε∞ of exact exchange, here 0.3. A full shell with a wide gap was tested for a magnetic state only in r²SCAN. There is no spin–orbit coupling, and no thermal or zero-point term. A cell's highest filled and lowest empty Kohn–Sham levels are given where they lie at the guest, shifted for its images, which can put them outside the gap.", "cells": "The film is modelled by 6 periodic cells, with no surface, which were chosen from 8 for a low energy and a wide gap. First the learned potential PET-MAD-S 1.6 quenched them from the melt at a median rate of about 70 K/ps, with springs to keep hot anions from pairing. r²SCAN, in an earlier build of our DFT code, then aged each by keeping whichever of over 100 local disturbances lowered it, and r²SCAN+rVV10 relaxed it to zero stress. This record uses 2 of them.", "check_against_measurements": "We found no measured energy of solution or charge level to check these against. Ten ions' bonds in silica, two silicate glasses and As₂Se₃ were a mean of 3.7% from those in X-ray absorption, and mostly too long, which missed our mark of 3%. The measured ions have compensating charges nearby, which these lack, and six are in a glass of another composition.", "known_errors": "Cells scatter by a median 0.14 eV, and in 10 trials another seed's first search moved the stablest energy by a mean of 0.15 eV (each about 6% of a typical one), and at worst by 0.65 eV. In cells four times as large, 9 energies at charge +1 moved by a mean of 0.02 eV (about 1%), 16 at +2 by 0.10 eV (2%), and 10 at higher charges by 0.25 eV (5%), and at worst by 0.53 eV. About a tenth of charged sites have a potential that is centred away from the guest, and can be further off. VASP's r²SCAN, at the same structures, differed from 21 energies of solution by a mean of 0.04 eV (1.5%). A search twice as hard found a site over 0.1 eV lower for 16 of 81 charges, and ended that much higher for 3. Real films have rarer and deeper sites, and other defects, than a few small cells do, and their density may differ.", "film_alone": {"atoms_in_a_cell": {"Al": 28, "Hf": 14, "O": 70}, "density_g_per_cm3": 5.83, "r²SCAN_permittivity_at_Γ_as_a_median_of_three_cells": {"static": 13.56, "optical": 3.38}, "gap_at_Γ_eV": {"r²SCAN": 4.77, "r²SCAN+rVV10": 4.72, "PBEsol": 4.12, "HSE06": 5.89, "DD-PBE0": 7.15}}, "definitions": "An energy of solution is that of moving one atom from its own crystal (fcc Rh, relaxed in each semilocal method on a dense mesh), or from the vacuum, to the lowest site found in a cell. Any electrons go to or from the middle of that method's gap. A real contact sets another Fermi level, and each eV higher adds the charge × 1 eV, so a negative energy needn't mean that the metal dissolves. A charge is the whole cell's, and needn't be the guest's oxidation state. Its images are corrected by Kumagai and Oba's scheme. Charges from −1 to +3 were tried. A learned potential relaxed over 100 starts in a cell, in its voids and its bonds, and at each charge r²SCAN relaxed the lowest few and some others. In cell 1 r²SCAN also started from low sites found there for Sn, Mg, Ga and Ni. In cell 2 r²SCAN also started from low sites found there for Ta, Au and W. The guest replaces no atom, so a slow reaction with the film could end lower. A charge has values only if r²SCAN leaves no loose electron, hole or spin in the film in at least half of the cells, though the film's own bonds may take up or give a pair of electrons. A level under 0 or over the gap lies in a band. Two of the film's atoms count as bonded up to 0.33 Å over their covalent radii's sum, unless both are Si, Ge, B or P and they share two or more N, O or C neighbours. A bond is listed as broken or made only if their distance also changes by over 0.5 Å, and a metal's contacts with metals, Si or Ge aren't listed.", "stablest_charge_at_mid-gap": {"r²SCAN": "+1", "r²SCAN+rVV10": "+1", "PBEsol": "+1", "HSE06": "+1", "DD-PBE0": "+1"}, "its_mean_energy_of_solution_eV": {"from_its_crystal": {"r²SCAN": 1.65, "r²SCAN+rVV10": 1.52, "PBEsol": 1.82}, "from_the_free_atom": {"r²SCAN": -3.75, "r²SCAN+rVV10": -4.27, "PBEsol": -4.85, "HSE06": -3.23, "DD-PBE0": -3.19}}, "references'_moments_μB": {"the_free_atom": 3.0}, "mean_charge_levels_over_the_valence_edge_eV": {"r²SCAN": {"+3/+1": 1.54, "+1/0": 2.86, "0/−1": 3.34}, "r²SCAN+rVV10": {"+3/+1": 1.52, "+1/0": 2.85, "0/−1": 3.34}, "PBEsol": {"+3/+1": 1.26, "+1/0": 2.65, "0/−1": 2.71}, "HSE06": {"+3/+1": 2.37, "+1/0": 3.73, "0/−1": 4.25}, "DD-PBE0": {"+3/+1": 3.08, "+1/0": 4.44, "0/−1": 5.04}}, "methods_agree_on": {"the_stablest_charge": true, "the_sign_from_its_crystal": true, "the_sign_from_the_free_atom": true}, "by_charge": {"0": {"mean_from_its_crystal_eV": {"r²SCAN": 2.12, "r²SCAN+rVV10": 2.01, "PBEsol": 2.41}, "mean_from_the_free_atom_eV": {"r²SCAN": -3.28, "r²SCAN+rVV10": -3.78, "PBEsol": -4.26, "HSE06": -2.45, "DD-PBE0": -2.32}, "r²SCAN_lowest_sites": {"cell 1": {"from_its_crystal_eV": 2.67, "film's_bonds_changed": {"broken": {"Al–O": 10, "Hf–O": 6}, "made": {"Al–O": 3, "Hf–O": 6}}, "neighbours_Å": "O 2.15, O 2.16, O 2.29, O 2.56, Hf 2.60", "guest's_Bader_charge_e": 0.03, "cell's_moment_μB": 1.0, "guest's_Hirshfeld_moment_μB": 0.82, "highest_filled_level": {"over_the_film's_valence_edge_eV": 2.22, "share_on_the_guest": 0.6}, "lowest_empty_level": {"over_the_film's_valence_edge_eV": 4.05, "share_on_the_guest": 0.67}}, "cell 2": {"film's_bonds_changed": {"broken": {"Al–O": 9, "Hf–O": 8}, "made": {"Al–O": 13, "Hf–O": 5}}, "neighbours_Å": "O 2.03, O 2.13, O 2.34, O 2.53, Hf 2.54", "guest's_Bader_charge_e": 0.16, "cell's_moment_μB": 1.0, "guest's_Hirshfeld_moment_μB": 0.79, "highest_filled_level": {"over_the_film's_valence_edge_eV": 2.32, "share_on_the_guest": 0.58}, "lowest_empty_level": {"over_the_film's_valence_edge_eV": 3.95, "share_on_the_guest": 0.52}}}}, "+1": {"mean_from_its_crystal_eV": {"r²SCAN": 1.65, "r²SCAN+rVV10": 1.52, "PBEsol": 1.82}, "mean_from_the_free_atom_eV": {"r²SCAN": -3.75, "r²SCAN+rVV10": -4.27, "PBEsol": -4.85, "HSE06": -3.23, "DD-PBE0": -3.19}, "r²SCAN_lowest_sites": {"cell 1": {"from_its_crystal_eV": 2.27, "charge_correction_in_that_eV": 0.03, "film's_bonds_changed": {"broken": {"Al–O": 9, "Hf–O": 6}, "made": {"Al–O": 2, "Hf–O": 6}}, "neighbours_Å": "O 2.08, O 2.10, O 2.16, O 2.19, O 2.54, Hf 2.58", "guest's_Bader_charge_e": 0.43, "cell's_moment_μB": 0, "highest_filled_level": {"over_the_film's_valence_edge_eV": 1.46, "share_on_the_guest": 0.69}, "lowest_empty_level": {"over_the_film's_valence_edge_eV": 3.66, "share_on_the_guest": 0.62}, "atoms_within_3.6_Å_of_the_guest_xyz": "O -0.10 -1.52 -1.42; O 0.34 1.36 1.57; O -1.05 -0.62 1.79; O 0.10 0.87 -2.00; O 2.32 -0.83 -0.62; Hf -1.83 1.25 1.32; Al 0.56 -0.26 2.60; Al -1.83 -1.79 -1.18; Al -1.69 1.42 -2.01; Al 1.51 -2.35 -1.11; O -1.75 -2.55 0.37; O -2.53 -0.28 -1.88; O -2.28 2.17 -0.51; Al 0.82 2.60 -1.69; Al 0.44 -0.72 -3.16; O 0.75 -2.15 2.41; Al -0.91 -2.52 1.97; O 0.36 3.32 -0.11; O 2.38 -0.39 2.41; O 2.49 1.99 -1.28"}, "cell 2": {"charge_correction_in_that_eV": 0.07, "film's_bonds_changed": {"broken": {"Al–O": 10, "Hf–O": 8}, "made": {"Al–O": 13, "Hf–O": 5}}, "neighbours_Å": "O 1.99, O 2.06, O 2.12, O 2.17, Hf 2.76", "guest's_Bader_charge_e": 0.51, "cell's_moment_μB": 0, "highest_filled_level": {"over_the_film's_valence_edge_eV": 1.22, "share_on_the_guest": 0.72}, "lowest_empty_level": {"over_the_film's_valence_edge_eV": 3.61, "share_on_the_guest": 0.45}, "atoms_within_3.6_Å_of_the_guest_xyz": "O 0.18 -1.79 0.83; O -0.92 0.85 1.63; O -0.26 2.05 -0.46; O 0.27 -1.23 -1.76; Hf 2.46 0.36 1.18; Hf 1.67 -2.41 -0.48; Hf -2.22 1.97 0.43; O 1.26 -0.22 2.71; O -3.14 -0.03 0.28; Al 1.26 2.95 -0.29; O 1.87 2.42 1.24; Al -0.65 2.64 -2.14; O 3.05 -1.59 0.99; Al -0.99 -2.59 -2.27"}}}, "+2": {"mean_from_its_crystal_eV": {"r²SCAN": 2.61, "r²SCAN+rVV10": 2.46, "PBEsol": 2.81}, "mean_from_the_free_atom_eV": {"r²SCAN": -2.79, "r²SCAN+rVV10": -3.33, "PBEsol": -3.86, "HSE06": -2.51, "DD-PBE0": -2.57}, "r²SCAN_lowest_sites": {"cell 1": {"from_its_crystal_eV": 2.98, "charge_correction_in_that_eV": 0.42, "film's_bonds_changed": {"broken": {"Al–O": 11, "Hf–O": 6}, "made": {"Al–O": 3, "Hf–O": 7}}, "neighbours_Å": "O 2.02, O 2.06, O 2.14, O 2.17, O 2.31", "guest's_Bader_charge_e": 0.9, "cell's_moment_μB": 1.0, "guest's_Hirshfeld_moment_μB": 0.7, "highest_filled_level": {"over_the_film's_valence_edge_eV": 0.3, "share_on_the_guest": 0.52}, "lowest_empty_level": {"over_the_film's_valence_edge_eV": 2.04, "share_on_the_guest": 0.62}}, "cell 2": {"charge_correction_in_that_eV": 0.41, "film's_bonds_changed": {"broken": {"Al–O": 10, "Hf–O": 8}, "made": {"Al–O": 13, "Hf–O": 5}}, "neighbours_Å": "O 1.97, O 1.98, O 2.08, O 2.08, Hf 3.01", "guest's_Bader_charge_e": 0.9, "cell's_moment_μB": 1.0, "guest's_Hirshfeld_moment_μB": 0.79, "highest_filled_level": {"over_the_film's_valence_edge_eV": 0.26, "share_on_the_guest": 0.68}, "lowest_empty_level": {"over_the_film's_valence_edge_eV": 1.23, "share_on_the_guest": 0.71}}}}, "+3": {"mean_from_its_crystal_eV": {"r²SCAN": 3.36, "r²SCAN+rVV10": 3.21, "PBEsol": 3.42}, "mean_from_the_free_atom_eV": {"r²SCAN": -2.05, "r²SCAN+rVV10": -2.58, "PBEsol": -3.25, "HSE06": -2.08, "DD-PBE0": -2.21}, "r²SCAN_lowest_sites": {"cell 1": {"from_its_crystal_eV": 3.61, "charge_correction_in_that_eV": 0.85, "film's_bonds_changed": {"broken": {"Al–O": 10, "Hf–O": 4}, "made": {"Al–O": 4, "Hf–O": 4}}, "neighbours_Å": "O 1.99, O 2.01, O 2.03, O 2.04, O 2.04, O 2.14, Al 2.43", "guest's_Bader_charge_e": 1.27, "cell's_moment_μB": 0, "highest_filled_level": {"over_the_film's_valence_edge_eV": 0.13, "share_on_the_guest": 0.57}, "lowest_empty_level": {"over_the_film's_valence_edge_eV": 2.75, "share_on_the_guest": 0.55}}, "cell 2": {"charge_correction_in_that_eV": 0.86, "film's_bonds_changed": {"broken": {"Al–O": 1, "Hf–O": 4}, "made": {"Al–O": 2, "Hf–O": 3}}, "neighbours_Å": "O 1.99, O 2.03, O 2.04, O 2.06, O 2.17, O 2.18, Hf 2.65", "guest's_Bader_charge_e": 1.26, "cell's_moment_μB": 0, "highest_filled_level": {"over_the_film's_valence_edge_eV": 0.03, "share_on_the_guest": 0.52}, "lowest_empty_level": {"over_the_film's_valence_edge_eV": 2.41, "share_on_the_guest": 0.56}}}}}, "doubts": ["Some of these results are doubtful; see the notes after them."], "notes_on_the_results": {"doubts": ["At charge −1 in cell 1, a site that was lower only by the film's own settling was passed over.", "At charge 0 in cell 1, the film ends 0.92 eV lower in r²SCAN once the guest is taken out again, and that gain isn't counted.", "At charge +1 in cell 1, the film ends 0.92 eV lower in r²SCAN once the guest is taken out again, and that gain isn't counted.", "At charge +2 in cell 1, the film ends 0.92 eV lower in r²SCAN once the guest is taken out again, and that gain isn't counted.", "At charge +3 in cell 1, the film ends 1.14 eV lower in r²SCAN once the guest is taken out again, and that gain isn't counted."]}, "run_times": ["the guest's starting places, by geometry alone, 2 runs: 6 to 7 s each on 4 vCPUs (AMD EPYC).", "relaxations with a learned potential, and not DFT, 20 runs (113 atoms): 7 to 30 s each on one shared H100.", "relaxations at each charge, in r²SCAN at the searches' cutoff, in our DFT code, 2 runs (113 atoms): 219 to 255 s each on one H100.", "relaxations at each charge, in r²SCAN at the searches' cutoff, in our DFT code, 12 runs (113 atoms): 468 to 5,311 s each on 4 vCPUs (AMD EPYC, AMD EPYC 9755, AMD EPYC 9845, Intel Xeon).", "relaxations of the film with the guest taken out, in r²SCAN at the searches' cutoff, in our DFT code, 12 runs (112 atoms): 68 to 564 s each on 4 vCPUs (AMD EPYC, AMD EPYC 9755).", "single points in r²SCAN, with the search for lower states, in our DFT code, 11 runs (112 atoms): 84 to 477 s each on 8 vCPUs (AMD EPYC 9755).", "single points in r²SCAN, then r²SCAN+rVV10, then PBEsol, with the search for lower states, in our DFT code, 12 runs (112 to 113 atoms): 82 to 496 s each on 8 vCPUs (AMD EPYC, AMD EPYC 9755).", "single points in HSE06, then DD-PBE0, with the search for lower states, in our DFT code, 2 runs (112 atoms): 20 to 22 s each on one H200.", "single points in HSE06, then DD-PBE0, with the search for lower states, in our DFT code, 10 runs (113 atoms): 28 to 66 s each on one H100.", "the free atom in r²SCAN, in our DFT code (1 atoms): 34 s on 8 vCPUs (AMD EPYC).", "the free atom in r²SCAN+rVV10, in our DFT code (1 atoms): 91 s on 8 vCPUs (Intel Xeon).", "the free atom in PBEsol, in our DFT code (1 atoms): 21 s on 8 vCPUs (AMD EPYC).", "the free atom in HSE06, in our DFT code (1 atoms): 59 s on 8 vCPUs (Intel Xeon).", "the free atom in DD-PBE0, in our DFT code (1 atoms): 105 s on 8 vCPUs (Intel Xeon).", "the guest's own crystal, relaxed in r²SCAN, in our DFT code (1 atoms): 12 s on 8 vCPUs (AMD EPYC).", "the guest's own crystal, relaxed in r²SCAN+rVV10, in our DFT code (1 atoms): 25 s on 8 vCPUs (Intel Xeon).", "the guest's own crystal, relaxed in PBEsol, in our DFT code (1 atoms): 13 s on 8 vCPUs (AMD EPYC)."]}